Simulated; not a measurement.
{"formula": "MgCoFeO4", "space_group": "P4_122", "property": "relaxed structure and formation energy", "method": {"name": "r²SCAN+U (U = 2.3 eV on Co and 2.5 eV on Fe)", "program": "dft", "known_error": "On oxides and halides with a U in our tests, it missed measured formation enthalpies by 0.03 eV per atom and volumes by 1% on average. Its competing phases and elements may have used any of our builds. Put on one zero, their energies agreed within 0.13 meV per atom in nine of ten, but about one magnetic run in fifty ended in another state."}, "notes": ["A learned potential took the relaxation's first steps, and DFT finished it. No distortion of lower symmetry was looked for, except any that an order of spins or orbitals brings, so the crystal may be unstable against one.", "The hull is built from a list of measured and predicted phases of these elements, in the same method. Most of those were relaxed by a learned potential and then loosely by DFT, which in a few left the potential's cell as it was.", "The energies of the metals with a U, and of O₂, F₂ and Cl₂, each have a shift that is fitted to measured formation enthalpies.", "A label such as O1 counts that element's sites, in the structure's order.", "The formation energy is relative to hcp Mg, Co's fitted energy, Fe's fitted energy and O₂'s fitted energy.", "Its gap is called direct or indirect in the zone of the magnetic cell, which is twice as large as the crystal's primitive cell and folds its bands.", "In our tests on oxides, the gap in r²SCAN with a U missed measured ones by 0.5 eV on average, and was about as often too wide as too narrow.", "r²SCAN+U can choose the wrong magnetic order, or give one to a crystal that really has none."], "structure": {"cell": {"a": 5.817, "c": 8.189}, "sites": [["Mg", "4a", 0, 0.2524, 0], ["Co", "4b", 0.5, 0.253, 0], ["Fe", "4c", 0.2524, 0.2524, 0.375], ["O", "8d", 0.0207, 0.2636, 0.7494], ["O", "8d", 0.2635, 0.4855, 0.9847]], "relaxed_in": "r²SCAN+U (U = 2.3 eV on Co and 2.5 eV on Fe)", "before_relaxation": {"source": "a calculated one from the Open Quantum Materials Database", "space_group": "P4_122", "cell": {"a": 5.806, "c": 8.163}, "sites": [["Mg", "4a", 0, 0.2537, 0], ["Co", "4b", 0.5, 0.254, 0], ["Fe", "4c", 0.2514, 0.2514, 0.375], ["O", "8d", 0.0215, 0.2629, 0.7494], ["O", "8d", 0.2631, 0.4861, 0.985]]}}, "values": {"formation_energy_eV_per_atom": -1.926, "energy_above_hull_meV_per_atom": 20, "band_gap_eV": 2.43, "gap_is_direct": false, "least_direct_gap_eV": 2.52, "density_g_per_cm3": 4.87, "volume_Å3_per_atom": 9.9, "magnetic_order": "antiferromagnetic", "kind_of_order_is_decided_in_this_method": true, "net_moment_μB_per_formula_unit": 0.0, "dimensions_of_bonding": 3, "is_polar": false, "nearest_neighbours_Å": {"Fe–O": 1.89, "Co–O": 1.92, "Mg–O": 2.04}, "neighbours": {"Mg": "6 O (2 at 2.04, 2 at 2.05 and 2 at 2.06 Å) [MgO₆ octahedron, angles 83 to 97°]", "Co": "6 O (2 at 1.92 and 4 at 1.93 Å) [CoO₆ octahedron, angles 83 to 94°]", "Fe": "4 O (2 at 1.89 and 2 at 1.91 Å) [FeO₄ tetrahedron]", "O1": "1 Fe at 1.89 Å, 1 Co at 1.93 Å and 2 Mg at 2.04 and 2.06 Å", "O2": "1 Fe at 1.91 Å, 2 Co at 1.92 and 1.93 Å and 1 Mg at 2.05 Å"}, "shortest_distances_of_other_pairs_Å": {"Co–Co": 2.88, "Mg–Co": 2.9, "Mg–Mg": 2.92, "Co–Fe": 3.38, "Mg–Fe": 3.39, "Fe–Fe": 3.53}, "lowest_mixture_of_other_formulas": [{"formula": "MgCo2O4", "space_group": "Fd-3m", "share_of_atoms": 0.5, "formation_energy_eV_per_atom": -1.78, "structure_is_from": "the Materials Project"}, {"formula": "MgFe2O4", "space_group": "P4_122", "share_of_atoms": 0.5, "formation_energy_eV_per_atom": -2.111, "structure_is_from": "the Materials Project"}], "energy_above_that_mixture_meV_per_atom": 20}, "notes_on_the_results": {"notes": ["Through its 6 O, Mg shares edges with 2 Mg and 4 Co, and corners with 6 Fe. Through its 6 O, Co shares edges with 4 Mg and 2 Co, and corners with 6 Fe. Through its 4 O, Fe shares corners with 6 Mg and 6 Co.", "Another structure of this formula, one from the Materials Project in space group P2/m, lies 52 meV per atom above the crystal.", "Occupations of the d shells' natural orbitals, out of 1 for each spin, with U = 2.3 eV on Co and 2.5 eV on Fe: Co, majority 1.00, 0.99 × 2, 0.34, 0.31 and minority 0.99 × 3, 0.32, 0.31; Fe, majority 1.00 × 2, 0.99 × 3 and minority 0.22, 0.21, 0.20, 0.11, 0.10."]}, "run_times": {"relaxation_and_ground_state": ["The learned potential PET-OMat, first guess at the structure, which DFT may not use (28 atoms): 11 s on 4 vCPUs (Intel Xeon).", "r²SCAN+U single point, 11 runs (28 atoms): from 17 s (36 k-points, light settings) to 81 s (36 k-points, spin-polarised) on 4 vCPUs (Intel Xeon), summing to 8.6 min.", "r²SCAN+U single point, 30 runs (spin-polarised): from 18 s (28 atoms, 36 k-points, light settings) to 68 s (28 atoms, 256 k-points) on 16 vCPUs (Intel Xeon), summing to 16 min.", "r²SCAN+U search for the lowest filling of the orbitals, 3 runs (28 atoms, 8 k-points, spin-polarised, light settings): 57 s to 36 min each on 4 vCPUs (Intel Xeon), summing to 41 min.", "r²SCAN+U relaxation, 2 runs (28 atoms, spin-polarised): 36 s (36 k-points, 5 steps) and 59 s (64 k-points, 6 steps) on 16 vCPUs (Intel Xeon).", "r²SCAN+U relaxation, 4 runs (spin-polarised): from 63 s (28 atoms, 36 k-points, 7 steps) to 3.3 min (56 atoms, 16 k-points, 5 steps) on 16 vCPUs (Intel Xeon), summing to 8.3 min.", "r²SCAN+U relaxation (28 atoms, 36 k-points, spin-polarised, 6 steps): 3.3 min on 4 vCPUs (Intel Xeon).", "r²SCAN+U single point, 23 runs (spin-polarised): from 14 s (28 atoms, 36 k-points) to 7.2 min (56 atoms, 96 k-points) on 16 vCPUs (Intel Xeon), summing to 47 min.", "r²SCAN+U single point, 3 runs (28 atoms, 36 k-points): from 20 s (light settings) to 92 s (spin-polarised) on 4 vCPUs (Intel Xeon), summing to 2.6 min.", "r²SCAN+U single point with band energies, 3 runs (56 atoms, 96 k-points, spin-polarised): from 7.0 min (bands at 42 k-points) to 9.2 min (bands at 8 k-points) on 16 vCPUs (Intel Xeon), summing to 24 min.", "Together these used 30 vCPU-hours."]}}